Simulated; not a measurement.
{"formula": "Na2Ti2As2O", "space_group": "I4/mmm", "property": "sound speeds, the Debye temperature, and rough estimates of the thermal conductivity", "method": {"name": "Christoffel's equation for sound, starting from the crystal as relaxed in PBEsol", "program": "dft", "run_in": "PBEsol", "by_quantity": ["Debye temperature, longitudinal speed of sound, transverse speed of sound: PBEsol, from the elastic constants"], "in_general": "The elastic constants, from strained cells in the ground state's own method, give the speeds and the Debye temperature. Cahill's model gives the conductivity of a glass, and Slack's formula a rough one for the crystal, with no scattering calculated and the anharmonicity guessed from Poisson's ratio. In our test on 51 measured crystals, with r²SCAN's elastic constants, Slack's was typically off by a factor of 2.6, either way. The ground state's own program gives the stresses. Our own scripts fit the elastic constants to them, and apply the published formulas.", "caveats": ["The ground state's runs didn't search the filling of the open d or f shell, so a state of lower energy, perhaps with a gap, may have been missed."]}, "values": {"longitudinal_sound_speed_of_a_polycrystal_in_km/s": 5.36, "shear_sound_speed_of_a_polycrystal_in_km/s": 3.07, "Debye_mean_of_the_sound_speeds_in_km/s": 3.33, "highest_sound_speed_in_any_direction_in_km/s": 6.64, "lowest_sound_speed_in_any_direction_in_km/s": 2.55, "acoustic_impedance_of_a_polycrystal_in_MRayl": 22.2, "Debye_temperature_from_the_elastic_constants_in_K": 381, "least_lattice_thermal_conductivity_at_300_K_by_Cahill's_model_in_W/(m_K)": 0.85, "lattice_thermal_conductivity_at_300_K_by_Slack's_formula_in_W/(m_K)": null}, "structure": {"cell": {"a": 4.021, "c": 15.238}, "sites": [["Na", "4e", 0, 0, 0.1819], ["Ti", "4c", 0, 0.5, 0], ["As", "4e", 0, 0, 0.3824], ["O", "2a", 0, 0, 0]], "relaxed_in": "PBEsol", "starting_structure": "a calculated one from the Materials Project"}, "notes_on_the_results": {"notes": ["Sound, from the elastic constants by the DFT code's PBEsol: in a polycrystal 5.36 km/s lengthwise and 3.07 in shear, from a bulk modulus of 66.9 GPa, a shear modulus of 39.1 GPa and a density of 4.15 g/cm³. Its acoustic impedance is 22.2 MRayl.", "The three waves' speeds in km/s are 6.32, 3.86 and 2.55 along a; 4.37, 2.55 and 2.55 along c. Over all directions they range from 2.55 to 6.64.", "Debye temperature: 381 K, from a mean speed of 3.33 km/s, which is over the single crystal's directions and weights the slowest waves most.", "Cahill's model gives 0.85 W/(m K) at 300 K for the conductivity that its lattice would have as a glass, which is roughly the least that it could have.", "In PBEsol it is a metal, whose electrons carry and scatter heat, so Slack's estimate is left out."]}, "run_times": {"this_calculation": ["PBEsol relaxation in a fixed cell for the elastic constants, 9 runs (14 atoms, 1,183 k-points, spin-polarised): from 3.6 min (5 steps) to 14 min (6 steps) on 16 vCPUs, summing to 63 min."]}}